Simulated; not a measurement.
{"formula": "TlBiTe2", "space_group": "R-3m", "property": "point defect", "of": {"defect": "Tm on Bi's site"}, "method": {"name": "r²SCAN+rVV10 supercell at one k-point, searched from several starting structures in PBEsol, corrected for its size, and set against HSE06's band edges, with the 4f electrons of Tm held in the core, as many as Tm³⁺ has", "program": "VASP 6.6.1, with our DFT code for the band edges and the permittivity, and pydefect 0.10.1 for the correction", "known_error": "This sort of defect wasn't checked systematically, but donors' levels deeper than 0.1 eV were 0.4 eV from measured ones on average, and anion vacancies' 0.6 eV; any level at which the 4f shell of Tm gains or loses an electron is missing, and so is any charge that needs one; formation energies were 0.5 eV off for Schottky and Frenkel pairs, nearly all in halides, and a like calculation of neutral oxygen vacancies was 0.8 eV off."}, "notes": ["Charges from +2 to −2 were calculated, in a supercell of 48 atoms whose images lie 12.2 Å apart. There, at one mean-value k-point, away from Γ, VASP relaxed 15 defect structures with PBEsol, and then, with r²SCAN+rVV10, the best at each charge that the defect held. A relaxation stops, often at its first step in the second functional, once it is predicted to gain under 4 meV more in the first or 8 meV in the second, and that gain is counted. One that runs out of steps may have up to 50 meV left. The size correction (after Kumagai and Oba) uses a static permittivity of 65 to 114 by axis.", "The competing phases have Tm only as trivalent, so a real phase with another valence could raise the defect's least cost.", "The 4f electrons of Tm are held in the core, so any band edge, level or trapping that they would bring is left out.", "An electron that might trap itself beside it wasn't sought. Only the nearest neighbours are listed, so longer bonds may be left out.", "The remaining notes are on the crystal's structure and ground state.", "Without spin–orbit coupling, the gap in r²SCAN+rVV10 of a compound of Pb, Bi or Po can be far wider than the real one, as it is in PbTe and Bi₂Te₃.", "With spin–orbit coupling a gap in r²SCAN+rVV10 is usually too narrow, so it needn't be nearer the real one than the gap without."], "structure": {"cell": {"a": 4.522, "c": 23.504}, "sites": [["Tl", "3a", 0, 0, 0], ["Bi", "3b", 0, 0, 0.5], ["Te", "6c", 0, 0, 0.242]], "relaxed_in": "r²SCAN+rVV10", "starting_structure": "a calculated one from the Materials Project"}, "values": {"host_band_gap_eV": 0.67, "stable_charges": [0], "transition_levels": [], "formation_energy_with_fermi_level_at_valence_band_top_eV": {"0": 0.01}, "formation_energy_with_fermi_level_in_mid_gap_eV": 0.01, "growth_for_these_energies": {"favours_the_defect": "most", "chemical_potentials_from_elements_at_0_K_eV": {"Tm": -3.45, "Bi": 0.0}, "in_equilibrium_with": ["solid TlTmTe₂ from the Materials Project"]}}, "ground_state": {"method": "r²SCAN+rVV10", "program": "our DFT code", "energy_above_hull_meV_per_atom": 0, "magnetic_order": "none"}, "notes_on_the_results": {"notes": ["Aligned by the mean electrostatic potential, HSE06's valence-band top lies 0.10 eV below r²SCAN+rVV10's, and its conduction-band bottom 0.02 eV above r²SCAN+rVV10's, whose gap is 0.55 eV with the supercell's settings. Spin–orbit coupling is left out, and may narrow that gap by up to about 1 eV. Unless it is said below, a deep level stays put while those edges move, so its depth changes by that edge's shift.", "The defect is neutral at every Fermi level, with no level in the gap.", "At a charge of 0, it has 6 Te at 3.06 Å, where Bi had 6 Te at 3.15 Å."]}, "run_times": {"this_property": ["Our DFT code, r²SCAN single point, 2 runs (4 atoms): 7 s (64 k-points) and 10 s (256 k-points) on 4 vCPUs (AMD EPYC).", "Our DFT code, r²SCAN single point with band energies, 3 runs (4 atoms, 196 k-points): from 5 s (bands at 11 k-points) to 15 s (bands at 98 k-points) on 4 vCPUs (AMD EPYC), summing to 27 s.", "Our DFT code, HSE06 single point with band energies (4 atoms, 108 k-points, bands at 2 k-points): 33 s on 16 vCPUs (AMD EPYC).", "Our DFT code, r²SCAN single point with band energies (4 atoms, 196 k-points, bands at 4 k-points): 8 s on 4 vCPUs (Intel Xeon 6975P-C).", "Our DFT code, r²SCAN DFPT Γ-point phonons, permittivity and Born charges with their ground state (4 atoms, 256 k-points, further k-points of its own for the field's response): 3.3 min on 4 vCPUs (Intel Xeon Platinum 8175M).", "pydefect, finite-size charge corrections, 12 runs: 2 to 3 s each on 4 vCPUs, summing to 28 s.", "Its runs, timed or not, include those on the perfect crystal, and any on an element, but not those behind its hull of competing phases."]}}